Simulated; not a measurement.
{"formula": "VFe2Pt", "space_group": "P4/mmm", "property": "orbital make-up of the electronic states", "method": {"name": "r²SCAN, with Löwdin's projections of the states", "program": "our DFT code", "known_error": "In our tests on 61 crystals, our DFT code and VASP agreed within 0.05 eV on a centre and 1 point on a share nine times in ten, but another choice of orbitals often changes a share by 10 to 60% of itself, and typically moves a centre by 0.1 eV, or by 0.3 for an early metal's d and 0.7 for a metal's p."}, "notes": ["Our DFT code projects the states on free atoms' orbitals, made orthogonal by Löwdin's method, and our own script averages over energy, so counts and shares are approximate.", "A shell's centre is the mean energy of the middle 80% of its filled states, over all its element's atoms, and its marks are the means around their 10% and 90% points. Its count includes its share of the bonds, so a formally empty shell has one too.", "Energies are from the Fermi level, and states are counted down to −12 eV, or −17 for V 3d. A shell may have gaps between its marks, so its centre is a mean and needn't be a level. Weight in a distant band can pull a mark far out, and the centre too.", "Densities of states are of both spins, and are converged to about 5%, except beside narrow peaks and in dips. Those at the Fermi level are averaged over about 0.1 eV, so beside a steep edge they take in its tail.", "The rest of the states lies in shells that aren't named, such as most elements' outer s, or in no orbital, as between the atoms. Most metals' empty p shells aren't projected on, so their neighbours' counts and shares take in part of that weight.", "These states are calculated without spin–orbit coupling, which would split Pt 5d.", "The remaining notes are on the crystal's structure and ground state.", "r²SCAN puts the magnetic metals Cr, Fe and Co too low in energy beside many of their compounds, so one that has been made can seem unstable, most of all where that element is among its competing phases.", "r²SCAN can give a metal moments that are too large, or that the real one lacks, and can choose the wrong order."], "values": {"filled_shells": {"V 3d": {"electrons_per_atom": 3.9, "centre_eV": -2.27, "lower_mark_eV": -5.2, "upper_mark_eV": -0.5}, "Fe 3d": {"electrons_per_atom": 6.7, "centre_eV": -2.83, "lower_mark_eV": -5.0, "upper_mark_eV": -0.8}, "Pt 5d": {"electrons_per_atom": 9.0, "centre_eV": -4.34, "lower_mark_eV": -5.8, "upper_mark_eV": -1.8}}, "states_at_the_fermi_level_per_eV_per_atom": 0.61, "mean_states_per_eV_per_atom_in_ranges_from_the_fermi_level": {"−1.5 to 0 eV": 0.93, "−0.3 to 0 eV": 0.7, "0 to 0.3 eV": 0.53, "0 to 1.5 eV": 0.98}, "shares_at_the_fermi_level_percent": {"Fe 3d": 51, "V 3d": 31, "Pt 5d": 8, "the rest": 9}, "states_at_the_fermi_level_per_eV_per_atom_of_its_element": {"V 3d": 0.76, "Fe 3d": 0.63, "Pt 5d": 0.21}}, "structure": {"cell": {"a": 3.759, "c": 3.721}, "sites": [["V", "1a", 0, 0, 0], ["Fe", "2e", 0, 0.5, 0.5], ["Pt", "1c", 0.5, 0.5, 0]], "relaxed_in": "r²SCAN", "starting_structure": "a calculated one from the Open Quantum Materials Database"}, "ground_state": {"method": "r²SCAN", "program": "our DFT code", "energy_above_hull_meV_per_atom": 36, "magnetic_order": "ferrimagnetic"}, "notes_on_the_results": {"notes": ["Within 1.5 eV of the Fermi level the density of states, per eV and atom and averaged over about 0.1 eV, is highest (1.77) at +1.25 eV. Within 1.5 eV of the Fermi level it is lowest (0.51) at +0.25 eV."]}, "run_times": {"this_property": ["Our DFT code, r²SCAN single point with density of states (4 atoms, 10×10×10 k-mesh, 18×18×18 k-mesh for the density of states, spin-polarised): 66 s on 4 vCPUs (AMD EPYC)."]}}